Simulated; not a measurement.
{"formula": "Ba2CaAl2As4", "space_group": "C2/m", "property": "effective masses", "method": {"name": "r²SCAN+rVV10 without spin–orbit coupling or phonons, as the bare bands' conductivity masses, averaged over each edge's carriers at 300 K", "program": "The DFT code and BoltzTraP2 26.3.1", "known_error": "In our tests against HSE06 with spin–orbit coupling, r²SCAN's mean masses were 8% off for the electrons of 12 semiconductors and 13% off for the holes of nine, which were mostly too light."}, "notes": ["A carrier's mass is the harmonic mean over directions.", "The distance to the next band is the least at one k-point, among the states within 0.1 eV of the edge.", "Coordinates of k are in the reciprocal axes of the conventional cell."], "caution": "The crystal's structure or ground state is in some doubt; see the notes after the results.", "values": {"electron_mass_mₑ": 0.32, "electron_masses_by_direction_mₑ": {"along b": 0.15, "at 5° from c": 0.6, "at 5° from the normal to the bc plane": 1.2}, "electron_density_of_states_mass_mₑ": 0.46, "effective_density_of_conduction_states_at_300_K_per_cm3": 7.8e+18, "conduction_bottom_at": "zone-boundary point k = (1, 0, 0)", "distance_to_the_next_conduction_band_eV": 0.97, "hole_mass_mₑ": 0.75, "hole_masses_by_direction_mₑ": {"at 5° from c": 0.36, "along b": 1.3, "at 5° from the normal to the bc plane": 2.2}, "hole_density_of_states_mass_mₑ": 1.6, "effective_density_of_valence_states_at_300_K_per_cm3": 4.9e+19, "valence_top_at": "near k = (1, 0.11, −0.01)", "distance_to_the_next_valence_band_eV": 0.19}, "structure": {"cell": {"a": 15.914, "b": 4.129, "c": 7.767, "beta": 109.65}, "sites": [["Ba", "4i", 0.1235, 0, 0.5445], ["Ca", "2a", 0, 0, 0], ["Al", "4i", 0.3296, 0, 0.0231], ["As", "4i", 0.2106, 0, 0.181], ["As", "4i", 0.475, 0, 0.2502]], "relaxed_in": "r²SCAN+rVV10", "starting_structure": "a calculated one from the Alexandria database"}, "ground_state": {"method": "r²SCAN+rVV10", "program": "dft", "energy_above_hull_meV_per_atom": 5, "magnetic_order": "none"}, "notes_on_the_results": {"notes": ["The remaining notes are on the crystal's structure and ground state.", "At its size, the gap in r²SCAN+rVV10 is typically 20 to 40% too narrow, by our tests, and can be under half the real one."]}, "run_times": {"this_property": ["r²SCAN+rVV10 single point with band energies, 5 runs (9 atoms, 96 k-points): from 5 s (bands at 69 k-points) to 31 s (bands at 320 k-points) on 16 vCPUs (AMD EPYC), summing to 85 s.", "r²SCAN+rVV10 single point with band energies (9 atoms, 96 k-points, bands at 1 k-point): 12 s on 4 vCPUs (AMD EPYC).", "BoltzTraP2, band interpolation and Boltzmann transport (9 atoms, 3 bands, 574 irreducible k-points): 6 s on 4 vCPUs (AMD EPYC).", "Together these used 24 vCPU-minutes."]}}